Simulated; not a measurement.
{"formula": "BiCr4Se8", "space_group": "R-3m", "property": "plasma frequency and Fermi velocity", "method": {"name": "r²SCAN", "program": "The DFT code and BoltzTraP2 26.3.1", "known_error": "In our tests on 28 metals, its plasma frequencies missed the measured ones by 13% in the median and were mostly too high, most of all in the magnets Fe and FeSn, at 1.7 and 2.6 times the measured."}, "notes": ["BoltzTraP2 interpolated the bands from 1469 irreducible k-points. The sums over the Fermi surface are at 300 K, without spin–orbit coupling. The plasma frequency is Drude's, unscreened. All electrons are taken to have one mean free path λ, which isn't calculated. Correlations that make electrons heavier are left out.", "These are the figures of the magnetic order that is given, and can change much with that order.", "The remaining notes are on the crystal's structure and ground state.", "Without a U, r²SCAN can turn an insulating sulfide or selenide with moments into a metal, as r²SCAN did GaV₄S₈ in our tests, though most such metals had no gap in HSE06 either.", "r²SCAN can give a metal moments that are too large, or that the real one lacks, and can choose the wrong order."], "values": {"plasma_frequency_eV": 1.38, "rms_fermi_velocity_1e5_m_per_s": 2.1, "resistivity_times_mean_free_path_1e-16_ohm_m2": 61.7, "lowest_plasma_frequency_eV": 0.99, "highest_plasma_frequency_eV": 1.53, "resistivity_times_mean_free_path_along_best_axis_1e-16_ohm_m2": 48.7, "resistivity_times_mean_free_path_along_worst_axis_1e-16_ohm_m2": 132, "spin_polarisation_of_current_percent": 76}, "structure": {"cell": {"a": 7.277, "c": 20.415}, "sites": [["Bi", "3a", 0, 0, 0], ["Cr", "3b", 0, 0, 0.5], ["Cr", "9d", 0.5, 0, 0.5], ["Se", "6c", 0, 0, 0.2369], ["Se", "18h", 0.1669, 0.8331, 0.0971]], "relaxed_in": "r²SCAN", "starting_structure": "a calculated one from the Alexandria database"}, "ground_state": {"method": "r²SCAN", "program": "dft", "energy_above_hull_meV_per_atom": 62, "magnetic_order": "ferromagnetic"}, "notes_on_the_results": {"notes": ["The plasma frequency is 1.53 eV in the ab plane and 0.99 along c, with a root mean square of 1.38.", "The resistivity times λ is 48.7 × 10⁻¹⁶ Ω m² in the ab plane and 132 along c, with a harmonic mean of 61.7.", "The mean plasma frequency is 1.29 eV for the majority spin and 0.48 eV for the minority spin, which add in squares. In these sums the two spins have 0.35 and 0.04 states per eV and atom, with root-mean-square velocities of 2.09 and 2.25 × 10⁵ m/s. With one relaxation time, the current's spin polarisation is 76%, in favour of the majority spin."]}, "run_times": {"this_property": ["r²SCAN single point with band energies, 12 runs (13 atoms, 400 k-points, spin-polarised): from 24 s (bands at 85 k-points) to 2.5 min (bands at 320 k-points) on 16 vCPUs, summing to 13 min.", "BoltzTraP2, band interpolation and Boltzmann transport, 5 runs (13 atoms, 9 bands): from 2 s (40 irreducible k-points) to 17 s (1,469 irreducible k-points) on 4 vCPUs (AMD EPYC), summing to 29 s.", "Together these used 3.6 vCPU-hours."]}}